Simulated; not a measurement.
{"formula": "Sr2CaGa4", "space_group": "Immm", "property": "relaxed structure and formation energy", "method": {"name": "r²SCAN", "program": "dft", "known_error": "On alloys and other crystals with few anions or none in our tests, it missed measured formation enthalpies by 0.05 eV per atom and volumes by 1.5% on average. Its competing phases and elements may have used any of our builds. Put on one zero, their energies agreed within 0.13 meV per atom in nine of ten, but about one magnetic run in fifty ended in another state."}, "notes": ["A learned potential took the relaxation's first steps, and DFT finished it. No distortion of lower symmetry was looked for, except any that an order of spins or orbitals brings, so the crystal may be unstable against one.", "The hull is built from a list of measured and predicted phases of these elements, in the same method. Most of those were relaxed by a learned potential and then loosely by DFT, which in a few left the potential's cell as it was.", "The states at the Fermi level are averaged over about 0.1 eV.", "A label such as Ga1 counts that element's sites, in the structure's order.", "The formation energy is relative to fcc Sr (ferromagnetic in r²SCAN, unlike the real metal; the moments lower that metal by about 8 meV per Sr atom), fcc Ca and α-Ga.", "Our list of phases has no other structure of this formula, so none was compared."], "structure": {"cell": {"a": 4.323, "b": 4.601, "c": 19.443}, "sites": [["Sr", "4i", 0, 0, 0.1815], ["Ca", "2b", 0, 0.5, 0.5], ["Ga", "4i", 0, 0, 0.37], ["Ga", "4j", 0.5, 0, 0.4372]], "relaxed_in": "r²SCAN", "before_relaxation": {"source": "a calculated one from the Alexandria database", "space_group": "Immm", "cell": {"a": 4.315, "b": 4.618, "c": 19.754}, "sites": [["Sr", "4i", 0, 0, 0.1824], ["Ca", "2b", 0, 0.5, 0.5], ["Ga", "4i", 0, 0, 0.3676], ["Ga", "4j", 0.5, 0, 0.4379]]}}, "values": {"formation_energy_eV_per_atom": -0.521, "energy_above_hull_meV_per_atom": 34, "cohesive_energy_eV_per_atom": 2.95, "band_gap_eV": 0.0, "states_at_fermi_level_per_eV_per_atom": 0.55, "unenhanced_sommerfeld_coefficient_mJ_per_K2_per_mol_of_atoms": 1.3, "density_g_per_cm3": 4.24, "volume_Å3_per_atom": 27.62, "magnetic_order": "none", "dimensions_of_bonding": 3, "is_polar": false, "nearest_neighbours_Å": {"Ga–Ga": 2.44, "Sr–Ga": 3.26, "Ca–Ga": 3.38}, "neighbours": {"Sr": "7 Ga (2 at 3.26, 4 at 3.31 and 1 at 3.66 Å), 4 Sr at 4.13 Å and 2 Ca at 4.14 Å", "Ca": "12 Ga (8 at 3.38 and 4 at 3.42 Å)", "Ga1": "2 Ga at 2.53 Å (118° apart), 5 Sr (4 at 3.31 and 1 at 3.66 Å) and 2 Ca at 3.42 Å", "Ga2": "3 Ga (1 at 2.44 and 2 at 2.53 Å), 2 Sr at 3.26 Å and 4 Ca at 3.38 Å"}, "lowest_mixture_of_other_formulas": [{"formula": "SrGa2", "space_group": "P6/mmm", "share_of_atoms": 0.524, "formation_energy_eV_per_atom": -0.602, "structure_is_from": "the Materials Project"}, {"formula": "Ca8Ga7", "space_group": "P2_13", "share_of_atoms": 0.268, "formation_energy_eV_per_atom": -0.519, "structure_is_by_analogy": true}, {"formula": "Sr8Ga7", "space_group": "P2_13", "share_of_atoms": 0.208, "formation_energy_eV_per_atom": -0.481, "structure_is_from": "the Materials Project"}], "energy_above_that_mixture_meV_per_atom": 34}, "notes_on_the_results": {"notes": ["No moments survive from a start with parallel spins."]}, "run_times": {"relaxation_and_ground_state": ["The learned potential PET-MAD, first guess at the structure, which DFT may not use (7 atoms): 13 s on 4 vCPUs (AMD EPYC).", "r²SCAN single point, 4 runs (7 atoms): from 10 s (160 k-points, light settings) to 24 s (512 k-points) on 4 vCPUs (AMD EPYC), summing to 63 s.", "r²SCAN relaxation, 2 runs (7 atoms): 8 s (200 k-points, 5 steps) and 15 s (512 k-points, 6 steps) on 16 vCPUs (AMD EPYC).", "r²SCAN single point with band energies (7 atoms, 243 k-points, bands at 220 k-points): 8 s on 16 vCPUs (AMD EPYC).", "Together these used 13 vCPU-minutes."]}}